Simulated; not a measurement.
{"formula": "LaAuGe", "space_group": "P6_3mc", "property": "Seebeck coefficient against doping and temperature", "of": {"carriers": "holes"}, "method": {"name": "Boltzmann equation at a constant relaxation time, on r²SCAN's bands with spin–orbit coupling", "program": "The DFT code and BoltzTraP2 26.3.1", "known_error": "In our tests on six undoped semimetals at 300 K, it had the wrong sign in four, and missed the measured coefficients by 9 to 177 μV/K. In later tests with the DFT code on ScAs and WSi₂, whose bands overlap by over 1 eV, it had the right signs, and missed their small coefficients by up to 7 μV/K. Our only test on a doped crystal whose bands overlap by over 0.1 eV in r²SCAN was Cu₃SbSe₄, which is really a semiconductor, and there it missed measured coefficients by up to 340 μV/K. Our checks add no k-points between the lines that a note describes, so a value can occasionally be off by several times what they show, above all where many bands cross near an edge, as in a supercell."}, "notes": ["Each mass is that of one parabolic band with as many holes and the same conductivity or Seebeck coefficient. Those are of the holes alone, and count the undoped crystal's own among them.", "The values without an axis are for grains of all orientations side by side.", "While one sign of carrier conducts, the coefficient depends on how the relaxation time changes with energy, and not on its length. The second set of values has scattering in proportion to the density of states, which in doped crystals missed measurements by more, nearly always falling short, and sometimes had the wrong sign. Among undoped semimetals it had the measured sign in CoSi, NbP, NbAs, TaAs and ScAs, but on r²SCAN's bands not in Fe₂VAl.", "Doping only moves the Fermi level in the static crystal's bands, which is crude at 10²¹ per cm³. Phonon drag and polarons are left out, and whether the crystal can be so doped or so heated isn't calculated."], "caution": "Some of these results are doubtful; see the notes after them.", "values": {"net_doping_per_cm3": [1e+18, 1e+19, 1e+20, 1e+21], "seebeck_coefficient_microvolt_per_K": {"300 K": [-8, -8, -6, 12], "600 K": [-8, -8, -5, 21], "900 K": [-7, -6, -3, 24]}, "seebeck_coefficient_with_scattering_by_density_of_states_microvolt_per_K": {"300 K": [52, 52, 56, -2], "600 K": [85, 84, 82, 6], "900 K": [76, 75, 71, 13]}, "seebeck_coefficient_by_axis_microvolt_per_K": {"a": {"300 K": [-5, -5, -4, 14], "600 K": [1, 1, 3, 24], "900 K": [9, 10, 12, 29]}, "c": {"300 K": [-27, -26, -22, -6], "600 K": [-67, -67, -60, -6], "900 K": [-102, -102, -96, -22]}}, "conductivity_over_relaxation_time_1e18_per_ohm_m_s": {"300 K": [51, 51, 51, 64], "600 K": [54, 54, 53, 64], "900 K": [58, 58, 58, 66]}, "conductivity_over_relaxation_time_by_axis_1e18_per_ohm_m_s": {"a": {"300 K": [68, 67, 67, 88], "600 K": [70, 70, 70, 88], "900 K": [74, 75, 75, 90]}, "c": {"300 K": [19, 19, 18, 16], "600 K": [22, 22, 21, 17], "900 K": [25, 25, 24, 18]}}, "undoped_seebeck_coefficient_microvolt_per_K": {"300 K": -8, "600 K": -8, "900 K": -7}, "undoped_seebeck_coefficient_with_scattering_by_density_of_states_microvolt_per_K": {"300 K": 52, "600 K": 85, "900 K": 76}, "undoped_seebeck_coefficient_by_axis_microvolt_per_K": {"a": {"300 K": -5, "600 K": 1, "900 K": 9}, "c": {"300 K": -27, "600 K": -67, "900 K": -102}}, "undoped_conductivity_over_relaxation_time_1e18_per_ohm_m_s": {"300 K": 51, "600 K": 54, "900 K": 58}, "undoped_conductivity_over_relaxation_time_by_axis_1e18_per_ohm_m_s": {"a": {"300 K": 68, "600 K": 70, "900 K": 74}, "c": {"300 K": 19, "600 K": 22, "900 K": 25}}, "undoped_carriers_of_each_sign_per_cm3": {"300 K": 4.4e+20, "600 K": 5e+20, "900 K": 6e+20}, "fermi_level_below_the_valence_band_top_eV": {"300 K": [0.38, 0.38, 0.39, 0.6], "600 K": [0.4, 0.4, 0.41, 0.6], "900 K": [0.44, 0.44, 0.45, 0.61]}, "conductivity_mass_in_electron_masses": {"300 K": [0.33, 0.33, 0.33, 0.44], "600 K": [0.35, 0.35, 0.35, 0.45], "900 K": [0.38, 0.38, 0.39, 0.48]}, "seebeck_mass_in_electron_masses": {"300 K": [0.43, 0.43, 0.43, 0.42], "600 K": [0.44, 0.44, 0.44, 0.42], "900 K": [0.45, 0.45, 0.45, 0.43]}, "highest_power_factor_over_relaxation_time_1e10_W_per_m_K2_s": {"300 K": 1.0, "600 K": 2.9, "900 K": 3.8}, "doping_at_that_power_factor_per_cm3": {"300 K": 9e+20, "600 K": 1e+21, "900 K": 1e+21}, "seebeck_coefficient_at_that_power_factor_microvolt_per_K": {"300 K": 13, "600 K": 21, "900 K": 24}, "overlap_of_these_bands_eV": 0.48}, "structure": {"cell": {"a": 4.484, "c": 8.246}, "sites": [["La", "2a", 0, 0, 0], ["Au", "2b", "1/3", "2/3", 0.2392], ["Ge", "2b", "1/3", "2/3", 0.7705]], "relaxed_in": "r²SCAN", "starting_structure": "a measured one from the Crystallography Open Database"}, "ground_state": {"method": "r²SCAN", "program": "dft", "energy_above_hull_meV_per_atom": 0, "magnetic_order": "none"}, "notes_on_the_results": {"notes": ["The undoped crystal's own electrons and holes change the coefficient by 10 μV/K or more up to 10²⁰ per cm³ at 300 K, up to 10²⁰ at 600 K and up to 10²¹ at 900 K, and the second set's often at heavier doping and lower temperature too. Those values, of which some even have their sign reversed, hang on the overlap, and on giving electrons and holes the same relaxation time. r²SCAN can close a real gap.", "The bands have an overlap of 0.48 eV, against an overlap of 0.50 eV without spin–orbit coupling. A narrow gap or an overlap can change much with the method, and these results with it. r²SCAN puts empty f bands too low and filled ones too high, so these results would be unreliable if the narrow f bands of La lay near a band edge, which this calculation doesn't tell.", "Within 0.3 eV of their top, the valence bands have maxima at a point near k = (0.03, 0.01, 0.08) (one valley, with one spin), at a point near k = (0.03, 0, 0.08) (one valley, with one spin, 0.04 eV lower) and at a point near k = (0.02, 0.01, 0) (one valley, with one spin, 0.09 eV lower). Here k is in the reciprocal axes of the conventional cell. Valleys with a barrier of under 15 meV between them count as one. Where the coupling parts the spins, a valley that is named for a point may lie beside it. Where two bands cross, the interpolation can make the crossing look like a valley.", "The sums count the calculated bands' states within 1.2 eV of the band edges, with BoltzTraP2's limit on the Fermi function's argument (fd._FD_XMAX) set to 60. For the second set, our script finds the mean squared velocity at each energy in bins of 0.005 meV, on up to eight randomly shifted k-meshes.", "BoltzTraP2 interpolated the bands from 3,504 k-points that symmetry leaves distinct, and misses further points near the edges by about 2 meV. The crystal's lattice planes lie up to 8.2 Å apart, so each k-point near a band edge was put on a line of 20 across the zone, at right angles to those planes. As a check, the sums were repeated with lines of half as many, and with a Fourier series that is smoother from one line to the next, and on a coarser mesh of the interpolated bands, each time with other random shifts. That changes the given tables of Seebeck coefficients and conductivities by 3% or less, with a coefficient's size taken as at least 86 μV/K and at most 500.", "If the real crystal has a gap, even HSE06 may leave it too narrow or closed, since the structure was relaxed without one, which can move the bonds that set it.", "The undoped values hang on the overlap, and the coefficient above all on the assumption that electrons and holes have the same relaxation time. At 300, 600 and 900 K the two sets disagree even in its sign, so the bands alone don't settle it.", "The highest power factor is sought among the dopings of 10¹⁷ to 10²¹ per cm³ that give the coefficient the carriers' own sign, and leave the Fermi level within 0.5 eV of the overlap. At 600 and 900 K it is still rising at one of those limits. At 300, 600 and 900 K its coefficient is under 100 μV/K in size, so the carriers' own conduction of heat would leave a poor thermoelectric."]}, "run_times": {"this_property": ["r²SCAN+SOC single point with band energies, 4 runs (6 atoms, 405 k-points): from 20 s (bands at 36 k-points) to 48 s (bands at 239 k-points) on 16 vCPUs (AMD EPYC), summing to 2.5 min.", "r²SCAN+SOC single point with band energies, 12 runs (6 atoms, 405 k-points): from 4.5 min (bands at 234 k-points) to 9.0 min (bands at 235 k-points) on 4 vCPUs (Intel Xeon), summing to 80 min.", "BoltzTraP2, band interpolation and Boltzmann transport, 3 runs (6 atoms, 18 bands): from 2.7 min to 5.8 min (both of those: 3,504 irreducible k-points) on 4 vCPUs (Intel Xeon), summing to 13 min.", "BoltzTraP2, band interpolation and Boltzmann transport (6 atoms, 18 bands, 3,504 irreducible k-points): 4.8 min on 16 vCPUs (AMD EPYC).", "BoltzTraP2, band interpolation and search for valleys (6 atoms, 18 bands, 693 irreducible k-points): 33 s on 4 vCPUs (Intel Xeon).", "Together these used 8.1 vCPU-hours."]}}